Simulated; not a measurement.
{"what": "The passage of one W atom through monolayer 1T-PtSe₂ with two Se vacancies, one in each face and as close as they can be.", "series": ["Metals through monolayer 1T-PtSe₂ with two Se vacancies, one in each face and as close as they can be (the metal changes)", "W through openings in monolayer 1T-PtSe₂ (the opening changes)", "W through sheets with two chalcogen vacancies, one in each face and as close as they can be (the sheet changes)"], "method": "Plane-wave PAW DFT in our DFT code, with a smooth cutoff about 570 eV, Gaussian smearing of 0.01 eV, a dipole correction and a search for lower electronic states at each minimum and top. Structures, and every value that names no other method, are from r²SCAN+rVV10 on Γ alone, at its own lattice constant. The values of HSE06+rVV10, rev-vdW-DF2, RPBE are single points at those structures, and not their own minima or saddles. HSE06's rVV10 has our DFT code's own fitted damping. RPBE has no dispersion. Each value under energies includes the change that r²SCAN+rVV10 gave on a Γ-centred 3×3 k-mesh. The periodic cell is neutral, with one guest, and the sheet free-standing, with no substrate, metal film or field. Energies are static, with no zero-point or thermal terms, and with collinear spin and no spin–orbit coupling.", "search": "The learned potential PET-MAD-S 1.6 proposed the structures: it dropped the atom on up to ten spots of each face (or of one, where they're alike) and put it at 16 random places in the sheet, all within 3.4 Å of the defect's middle, and relaxed 12 ways through, of which 2 had their minima relaxed in DFT. The minima and tops given here were then relaxed in r²SCAN+rVV10, with every atom free and the cell fixed, the tops by a climbing elastic band. The atom was also dropped into the widest channel, and straight over the potential's best landing, in r²SCAN+rVV10 itself. The path is the lowest over all those hops, which may be joined through copies by symmetry. Hops that looked far lower than the highest weren't climbed. No path was tried on which the atom stays behind in place of one of the sheet's, so a lower route may exist. The landings and the path were chosen on the coarser k-mesh. In choosing the deepest minimum, three more within 0.15 eV of the lowest were also compared on the finer one.", "lab_check": "The barriers are unchecked, as we found no measured one for a metal's passage through a known opening. Against related measurements, mostly on supported sheets or bulk crystals, r²SCAN+rVV10 missed two of our marks. Taking a top under the free atom's energy plus 0.3 eV as passable, it gave 4 of 5 reported outcomes (3 of them inferred with DFT's help), but not the only one that was blocked, Au at bilayer silica. For K on graphene it gave a binding 46% (0.46 eV) stronger, and a height just over 7% lower, than those on graphite, against marks of 25% and 7%. It met our marks on 6 bond lengths in graphene's holes (1.2% off on average; 4 are EXAFS fits of N-doped carbon powders) and on adatoms' sites and magnetism (5 of 6 right, but not Co's site).", "known_errors": "The search can miss a lower path or minimum. A second one, with other random starts and twice the effort, moved 5 of 58 random cases' barriers by over 0.1 eV: one down by 0.4 eV (53%), and four up by 8 to 14%. Another learned potential led DFT to a barrier over 0.1 eV lower in 2 of 27 (by 4 to 5%), and to such a deeper minimum in 1 of 28 (by 7% of its binding). Cells about twice as large moved 10 barriers by 0.05 eV on average (1.5% of their mean, but 45% of the smallest), and their binding energies by up to 7%, though the cases that depend most on the k-mesh weren't among them. In 4 cases VASP, on the same structures, differed by up to 0.02 eV in the barrier (at most 8%) and up to 0.13 eV in the binding energy (29% of that one).", "definitions": "A minimum counts if the guest has pulled none of the sheet's atoms from its place and lies within 4.2 Å of the defect's axis, or else only where no other was found. A landing is the lowest such one that an atom dropped from that side relaxed into, which can lie within the sheet, or at which the proposed paths stopped at over 1.8 Å from the middle on that side, if the way from there has the same top. A barrier is the path's top over that landing, so it leaves out the energy to get away again afterwards. The binding energy is the free atom's and the empty sheet's, less that of the deepest minimum that counts, which needn't lie on the path. A height is over the sheet's middle plane, as that lies about the atom. The solid metal is bcc W.", "empty_sheet": {"cell": "Pt16Se30", "unstrained_lattice_constant_A": 3.684, "faces_are_alike": true, "widest_straight_channel_radius_to_the_nuclei_A": 2.01, "cell_moment_muB": {"r²SCAN+rVV10": 0.0, "HSE06+rVV10": 0.0, "rev-vdW-DF2": 0.0, "RPBE": 0.0}, "highest_filled_and_lowest_empty_level_from_the_upper_vacuum_eV": {"r²SCAN+rVV10": [-5.62, -4.86], "HSE06+rVV10": [-5.77, -4.76]}, "about": "This is the lowest form that was found from starts near the plain cut. One whose atoms have hopped to other sites could be lower.", "largest_move_as_the_opening_relaxed_A": 0.13}, "free_atom_moment_muB": {"r²SCAN+rVV10": 6.0, "HSE06+rVV10": 6.0, "rev-vdW-DF2": 6.0, "RPBE": 6.0}, "outcome": "From above the atom relaxes as far as it does from below, so no barrier was found on the way in. What holds it back is the depth of its minimum. Another drop stopped further out, at a height of 0.5 Å and 0.1 eV higher in r²SCAN+rVV10, and the hop in from there wasn't climbed.", "energies": {"barrier_from_above_eV": {"r²SCAN+rVV10": 0.0}, "binding_energy_eV": {"r²SCAN+rVV10": 6.26, "HSE06+rVV10": 6.07, "rev-vdW-DF2": 6.58, "RPBE": 5.36}, "deepest_minimum_over_the_solid_metal_eV": {"r²SCAN+rVV10": 2.1}}, "agreement": {"binding_energy": "The 4 functionals span 1.22 eV (19% of r²SCAN+rVV10's value), and agree on the sign."}, "landing_from_above": {"height_A": -0.12, "nearest_neighbours_A": {"Pt": [2.34, 2.41, 2.45], "Se": [2.5]}, "guest_hirshfeld_moment_muB": 0.51, "guest_bader_charge_e": 1.33, "sheet_bonds_opened": ["Pt–Se from 2.47 to 3.61 Å"], "largest_move_of_a_sheet_atom_A": 1.21, "cell_moment_muB": {"r²SCAN+rVV10": 0.0, "HSE06+rVV10": 0.0, "rev-vdW-DF2": 0.0, "RPBE": 0.0}, "highest_filled_and_lowest_empty_level_from_the_upper_vacuum_eV": {"r²SCAN+rVV10": [-5.51, -4.99], "HSE06+rVV10": [-5.74, -4.93]}}, "deepest_minimum": {"height_A": -0.46, "nearest_neighbours_A": {"Pt": [2.38, 2.5, 2.71], "Se": [2.42, 2.52]}, "guest_hirshfeld_moment_muB": 0.59, "guest_bader_charge_e": 1.36, "sheet_bonds_opened": ["Pt–Se from 2.51 to 3.64 Å", "Pt–Se from 2.47 to 3.60 Å"], "sheet_bonds_made": ["Pt–Pt from 3.58 to 2.67 Å"], "largest_move_of_a_sheet_atom_A": 1.34, "cell_moment_muB": {"r²SCAN+rVV10": 0.0, "HSE06+rVV10": 0.0, "rev-vdW-DF2": 0.0, "RPBE": 0.0}, "highest_filled_and_lowest_empty_level_from_the_upper_vacuum_eV": {"r²SCAN+rVV10": [-5.39, -4.94], "HSE06+rVV10": [-5.61, -4.81]}}, "lower_minimum_with_an_atom_of_the_sheet_out_of_its_place": {"under_the_deepest_that_counts_eV": 1.64, "height_A": 0.05, "from_the_axis_A": 2.41, "nearest_neighbours_A": {"Se": [2.36, 2.48, 2.52, 2.54], "Pt": [2.44, 3.1, 3.17]}, "sheet_bonds_opened": ["Pt–Se from 2.51 to 3.77 Å", "Pt–Se from 2.51 to 4.79 Å", "Pt–Se from 2.47 to 3.32 Å", "Pt–Se from 2.47 to 3.29 Å"], "sheet_bonds_made": ["Pt–Pt from 3.42 to 2.59 Å", "Pt–Pt from 3.58 to 2.58 Å"]}, "structures": {"about": "Cartesian positions in Å, from r²SCAN+rVV10, of the guest and of 24 of the sheet's atoms about its way.", "cell": [[14.737, 0.0, 0.0], [-7.368, 12.763, 0.0], [0.0, 0.0, 17.0]], "empty": ["Pt -0.85 1.48 0.00", "Pt -2.74 4.75 0.00", "Se -0.89 3.64 1.27", "Se -2.71 2.59 -1.27", "Pt 2.74 -4.75 0.00", "Pt 0.85 -1.48 0.00", "Se 2.71 -2.59 1.27", "Se 0.89 -3.64 -1.27", "Pt 2.72 1.57 -0.09", "Se 4.52 0.53 1.29", "Se 2.66 -0.51 -1.37", "Pt 0.90 4.73 -0.05", "Se 2.72 3.66 1.29", "Se 0.89 2.56 -1.37", "Pt 4.55 -1.58 -0.05", "Se -4.64 -2.68 1.32", "Pt -4.55 1.58 0.05", "Se -2.66 0.51 1.37", "Se -4.52 -0.53 -1.29", "Pt -0.90 -4.73 0.05", "Se 0.93 -5.83 1.37", "Pt -2.72 -1.57 0.09", "Se -0.89 -2.56 1.37", "Se -2.72 -3.66 -1.29"], "landing_from_above": ["W -0.54 -0.86 -0.20", "Pt -0.81 1.51 0.17", "Pt -2.77 4.77 0.04", "Se -0.94 3.84 1.47", "Se -2.72 2.63 -1.23", "Pt 2.72 -4.80 -0.10", "Pt 1.46 -1.77 -1.01", "Se 2.70 -2.58 1.05", "Se 0.78 -4.03 -1.50", "Pt 2.81 1.68 -0.07", "Se 4.57 0.51 1.25", "Se 3.08 -0.15 -1.72", "Pt 0.88 4.78 0.06", "Se 2.70 3.68 1.40", "Se 0.87 2.63 -1.23", "Pt 4.60 -1.54 -0.20", "Se -4.83 -2.74 1.49", "Pt -4.56 1.57 0.07", "Se -2.73 0.51 1.44", "Se -4.57 -0.57 -1.24", "Pt -0.95 -4.78 0.12", "Se 0.95 -5.83 1.35", "Pt -2.84 -1.65 0.14", "Se -0.97 -2.62 1.53", "Se -2.80 -3.73 -1.22"], "deepest_minimum": ["W -1.47 0.34 -0.29", "Pt 0.30 1.60 0.66", "Pt -2.71 4.65 -0.05", "Se -0.80 3.71 1.38", "Se -2.64 2.30 -1.36", "Pt 2.72 -4.76 -0.05", "Pt 0.73 -1.23 -0.07", "Se 2.75 -2.65 1.30", "Se 0.87 -3.53 -1.27", "Pt 2.83 1.64 -0.21", "Se 4.52 0.54 1.22", "Se 2.66 -0.48 -1.44", "Pt 0.95 4.79 -0.08", "Se 2.80 3.70 1.25", "Se 1.02 2.73 -1.50", "Pt 4.50 -1.59 -0.10", "Se -4.93 -2.84 1.50", "Pt -4.64 1.51 0.04", "Se -2.97 0.43 1.62", "Se -4.68 -0.62 -1.27", "Pt -0.92 -4.68 0.04", "Se 0.92 -5.81 1.31", "Pt -2.92 -1.64 0.21", "Se -0.90 -2.48 1.35", "Se -2.80 -3.62 -1.23"]}, "run_times": ["relaxation with r²SCAN+rVV10 in our DFT code (3 atoms): 9 s on 8 vCPUs (AMD EPYC).", "starting structures, relaxed by the learned potential PET-MAD-S 1.6 (46 atoms): 24 s on 4 vCPUs (AMD EPYC).", "r²SCAN+rVV10 relaxations in our DFT code, with searches for lower electronic states, 35 runs (46 to 47 atoms): 107 to 841 s each on 16 vCPUs (AMD EPYC, Intel Xeon, Intel Xeon 6975P-C).", "a search for resting places and paths, by the learned potential PET-MAD-S 1.6 (47 atoms): 1,945 s on 8 vCPUs (AMD EPYC).", "single points in our DFT code, with searches for lower electronic states, by r²SCAN+rVV10, rev-vdW-DF2, RPBE, 6 runs (1 to 47 atoms): 76 to 1,430 s each on 16 vCPUs (AMD EPYC, Intel Xeon, Intel Xeon Platinum 8488C).", "HSE06+rVV10 single point in our DFT code, started from r²SCAN+rVV10's, with searches for lower electronic states, 3 runs (1 to 47 atoms): 13 to 44 s each on one H200.", "HSE06+rVV10 single point in our DFT code, started from r²SCAN+rVV10's, with searches for lower electronic states (47 atoms): 33 s on one H100.", "r²SCAN+rVV10 relaxation of the solid metal in our DFT code (1 atoms): 15 s on 8 vCPUs (AMD EPYC)."]}